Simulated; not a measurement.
{"formula": "NH4(H3PO4)(H2PO4)", "space_group": "P2_1/c", "property": "spin–orbit splittings at the band edges", "method": {"name": "r²SCAN with spin–orbit coupling", "program": "dft", "known_error": "In our tests on 11 semiconductors with no atom heavier than tellurium, r²SCAN's split-off energies were typically 5% under the measured ones (in Carrier and Wei, arXiv:cond-mat/0403409), while its gaps are usually too narrow, and its spin splittings have had only one test against measurement (Sakano et al., arXiv:1205.3005)."}, "notes": ["The bands, and so the gap, were made self-consistent with spin–orbit coupling, with no atom moved.", "The crystal has an inversion, which with time reversal keeps every level twofold, so no band's spins are split.", "Coordinates of k are in the reciprocal axes of the conventional cell.", "The remaining notes are on the crystal's structure and ground state.", "In a crystal of molecules, the gap in r²SCAN+rVV10 was typically 35 to 45% narrower than by G₀W₀ in our tests."], "structure": {"cell": {"a": 10.004, "b": 7.602, "c": 9.542, "beta": 102.96}, "sites": [["N", "4e", 0.235, 0.2469, 0.003], ["H", "4e", 0.0742, 0.5069, 0.6825], ["H", "4e", 0.102, 0.7095, 0.0204], ["H", "4e", 0.1833, 0.2269, 0.0835], ["H", "4e", 0.2003, 0.1411, 0.4478], ["H", "4e", 0.2155, 0.1397, 0.9341], ["H", "4e", 0.2653, 0.5472, 0.2323], ["H", "4e", 0.3377, 0.239, 0.5469], ["H", "4e", 0.4193, 0.6864, 0.4854], ["H", "4e", 0.4269, 0.5244, 0.8337], ["P", "4e", 0.0753, 0.6985, 0.3005], ["P", "4e", 0.4446, 0.6933, 0.1948], ["O", "4e", 0.0722, 0.1273, 0.1961], ["O", "4e", 0.0733, 0.7012, 0.6629], ["O", "4e", 0.1093, 0.6614, 0.9243], ["O", "4e", 0.1739, 0.5443, 0.3225], ["O", "4e", 0.3353, 0.547, 0.1638], ["O", "4e", 0.4116, 0.6523, 0.5844], ["O", "4e", 0.4203, 0.1083, 0.3299], ["O", "4e", 0.4576, 0.7275, 0.8422]], "relaxed_in": "r²SCAN+rVV10", "starting_structure": "a measured one from the Crystallography Open Database"}, "values": {"r²SCAN_gap_without_the_coupling_eV": 6.4, "r²SCAN_gap_with_the_coupling_eV": 6.4, "valence_top_at": "near k = (0.08, 0.42, −0.17)", "conduction_bottom_at": "Γ", "valence_spin_splitting_meV": 0, "valence_spin_splitting_coefficient_α_eV_Å": 0, "conduction_spin_splitting_meV": 0, "conduction_spin_splitting_coefficient_α_eV_Å": 0}, "ground_state": {"method": "r²SCAN+rVV10", "program": "dft", "energy_above_hull_meV_per_atom": 0, "magnetic_order": "none"}, "notes_on_the_results": {"notes": ["Without the coupling, neither edge is a threefold level that lies clear of the other bands, so no split-off energy is given."]}, "run_times": {"this_property": ["r²SCAN single point, 2 runs (80 atoms): 7 s (18 k-points) and 14 s (54 k-points) on 16 vCPUs (AMD EPYC).", "r²SCAN single point with band energies, 2 runs (80 atoms, 18 k-points): 10 s (bands at 13 k-points) and 82 s (bands at 69 k-points) on 16 vCPUs.", "r²SCAN+SOC single point with band energies (80 atoms, 18 k-points, with a search for the band edges over many further k-points): 80 s on 16 vCPUs (Intel Xeon).", "Together these used 51 vCPU-minutes."]}}